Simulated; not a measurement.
{"material": "amorphous Ti₆₂Hf₃₀Ta₈ oxide", "family": "optical oxide films and glasses", "design": {"base": "Ti", "second": "Hf", "second_percent": 30, "third": "Ta", "third_percent": 8, "fourth": null, "fourth_percent": 0}, "nominal_atomic_percent": {"Hf": 9.87, "O": 67.11, "Ta": 2.63, "Ti": 20.39}, "method": "One cell of this glass, which learned potentials quenched from the melt and DFT then relaxed. One cell's values scatter about the glass's. Springs kept the hot anions from pairing. So fast a quench leaves more disorder than a real glass has, and the composition may really crystallise or unmix. VASP then calculated the cells in r²SCAN+rVV10 at one k-point, without spin. A cell counts as relaxed if no force is over 0.15 eV/Å. A learned potential proposes how the ions follow a strain or a field, and directions in which it slides are pinned. That can leave one cell's modulus a fifth too high. The moduli are Voigt's averages, an upper bound. Neighbours are counted within 1.32 times the cation's usual distance to its three nearest anions, and their means are over the cations. The mean bond length averages each kind of bond's median. The formation energy is from the elements' crystals and molecules, whose runs had their own cutoff and k-meshes, with no correction. The electrons' responses are plain r²SCAN's. The spectrum is of independent electrons on a finer mesh, with the empty bands raised by HSE06's shift. Tauc's line is fitted where α is 30,000 to 200,000 per cm, and no gap is given where it ends well below the cells' lowest transitions. The index is at 633 nm, from ε∞ in a finite field, with that spectrum's dispersion.", "check_against_measurements": {"summary": "Against measurements on dense films and bulk glasses of oxides and oxynitrides, this method's mean error, and its root-mean-square error in a change, were: density 1% low and 5% (45 cases); Young's modulus 18% low and 21% (29 cases); index 1% high and 3% (34 cases); dielectric constant κ 3% low and 37% (76 cases); Tauc gap 13% low and 23% (31 cases, and 1 with no value). Over amorphous materials of all sorts, they were 1% high and 2% for 50 bond lengths, and 1% high and 13% for 53 coordination numbers. No formation energy or thermal conductivity was compared.", "properties": {"density": {"bar": "met", "least_change_taken_as_resolved": "12%"}, "Young's modulus": {"bar": "missed, with an error in a change of 21% (23% among films), against a bar of 11% and 64% for predicting no change", "least_change_taken_as_resolved": "26%"}, "refractive index": {"bar": "missed, with an error in a change of 4.1% among films, against a bar of 3.5% and 19% for predicting no change", "least_change_taken_as_resolved": "7%"}, "dielectric constant κ": {"bar": "missed, with an error in a change of 37% (45% among films), against a bar of 15% and 90% for predicting no change", "least_change_taken_as_resolved": "57%"}, "Tauc gap": {"bar": "missed, with an error in a change of 23%, against a bar of 9% and 39% for predicting no change", "least_change_taken_as_resolved": "26%"}, "mean bond length": {"bar": "missed, with an error in a change of 2.7% among films, against a bar of 2% and 22% for predicting no change", "least_change_taken_as_resolved": "4%"}, "mean coordination number": {"bar": "missed, with an error in a change of 13% (15% among films), against a bar of 10% and 69% for predicting no change", "least_change_taken_as_resolved": "17%"}}}, "atoms_in_the_cell": {"Hf": 10, "O": 67, "Ta": 2, "Ti": 21}, "density_g_per_cm3": 5.732, "youngs_modulus_gpa": 104.057, "mean_coordination": 5.818, "mean_bond_length_angstrom": 1.997, "formation_energy_ev_per_atom": -3.381, "static_dielectric_constant": 24.08, "refractive_index": 2.247, "tauc_gap_ev": 4.051, "bulk_modulus_gpa": 51.926, "shear_modulus_gpa": 44.621, "electronic_dielectric_constant": 4.797, "hse06_gap_between_levels_at_gamma_ev": 4.044, "failures": [], "structure_from_the_learned_potential": {"cubic_cell_side_angstrom": 10.739, "positions_angstrom": {"Hf": [[0.861, 8.057, 8.433], [1.468, 2.931, 6.311], [8.447, 9.137, 7.125], [5.023, 5.846, 1.403], [4.879, 3.564, 9.82], [2.171, 1.355, 10.703], [10.383, 1.92, 2.2], [3.038, 8.561, 0.208], [10.717, 9.413, 1.323], [1.754, 4.734, 10.056]], "O": [[10.016, 3.942, 2.328], [9.934, 7.658, 1.862], [6.623, 0.265, 9.883], [1.6, 2.894, 1.437], [6.995, 10.726, 7.231], [10.262, 9.492, 8.101], [9.539, 8.036, 5.802], [3.455, 10.499, 0.482], [10.498, 6.454, 8.114], [9.009, 2.21, 0.653], [9.351, 0.268, 6.402], [9.54, 6.014, 3.664], [0.016, 9.505, 3.61], [7.629, 0.564, 4.528], [5.732, 6.268, 10.226], [5.55, 3.814, 5.594], [2.384, 9.098, 7.646], [9.447, 9.829, 10.549], [2.7, 9.687, 5.155], [1.275, 7.324, 4.11], [5.975, 3.922, 1.028], [1.222, 0.842, 6.782], [4.746, 8.975, 9.7], [10.315, 2.595, 7.2], [2.314, 6.929, 6.36], [6.939, 6.121, 5.359], [0.891, 0.558, 1.407], [3.143, 0.461, 8.895], [1.972, 8.977, 1.959], [4.022, 7.491, 1.408], [2.754, 2.977, 9.695], [1.643, 4.393, 7.903], [8.733, 1.164, 9.058], [5.218, 1.805, 8.639], [10.252, 2.146, 4.227], [4.618, 7.176, 7.53], [4.487, 4.618, 8.202], [3.009, 4.624, 5.768], [8.371, 4.864, 7.413], [6.878, 1.182, 1.963], [7.077, 3.308, 9.436], [0.643, 1.077, 9.508], [1.073, 8.608, 10.353], [3.672, 5.293, 3.097], [7.414, 8.099, 8.513], [0.716, 5.672, 0.74], [4.576, 9.967, 6.732], [1.334, 4.835, 3.629], [4.307, 7.365, 4.74], [8.067, 8.463, 3.61], [7.197, 9.597, 1.188], [5.79, 9.542, 3.778], [9.199, 0.143, 2.125], [8.34, 3.708, 4.701], [6.841, 8.69, 5.852], [4.321, 2.806, 3.063], [3.559, 4.752, 0.38], [6.345, 6.576, 2.723], [3.346, 2.084, 6.657], [7.546, 2.446, 6.707], [0.11, 4.559, 5.833], [2.273, 2.625, 4.364], [4.582, 1.812, 0.347], [5.096, 1.148, 4.968], [8.58, 5.264, 0.481], [10.286, 4.038, 9.489], [2.407, 6.502, 9.173]], "Ta": [[8.195, 0.33, 0.269], [6.248, 7.517, 4.32]], "Ti": [[10.387, 0.866, 8.042], [7.031, 1.594, 8.271], [4.252, 2.686, 5.089], [9.92, 5.814, 1.617], [8.655, 3.728, 10.3], [7.337, 10.106, 2.881], [3.154, 5.578, 7.506], [5.779, 7.559, 8.98], [8.768, 1.658, 5.424], [1.759, 9.017, 3.775], [5.558, 2.356, 1.813], [2.917, 0.238, 7.094], [10.039, 4.338, 4.173], [9.778, 7.871, 4.061], [4.765, 0.199, 9.838], [10.137, 4.751, 7.662], [7.229, 4.395, 5.982], [3.615, 8.313, 6.351], [2.614, 5.988, 4.516], [2.54, 3.697, 2.831], [6.049, 10.458, 5.6]]}}, "structure_relaxed_by_dft": {"cubic_cell_side_angstrom": 10.696, "positions_angstrom": {"Hf": [[0.888, 8.001, 8.418], [1.4, 2.874, 6.205], [8.408, 9.078, 7.127], [5.022, 5.792, 1.438], [4.856, 3.579, 9.774], [2.197, 1.344, 10.654], [10.364, 1.939, 2.187], [3.069, 8.515, 0.261], [0.017, 9.395, 1.317], [1.695, 4.662, 10.022]], "O": [[9.922, 3.944, 2.313], [9.91, 7.661, 1.863], [6.59, 0.281, 9.861], [1.523, 2.948, 1.348], [6.968, 10.666, 7.219], [10.245, 9.452, 8.087], [9.506, 7.997, 5.798], [3.476, 10.45, 0.497], [10.448, 6.423, 8.077], [8.989, 2.215, 0.639], [9.303, 0.228, 6.38], [9.48, 6.02, 3.65], [0.027, 9.521, 3.61], [7.615, 0.589, 4.52], [5.663, 6.109, 10.161], [5.503, 3.794, 5.528], [2.409, 9.03, 7.634], [9.441, 9.795, 10.494], [2.675, 9.716, 5.192], [1.224, 7.343, 4.134], [5.985, 3.879, 1.024], [1.19, 0.819, 6.755], [4.738, 8.907, 9.663], [10.192, 2.548, 7.085], [2.33, 6.883, 6.338], [6.876, 6.116, 5.42], [0.953, 0.568, 1.436], [3.121, 0.436, 8.851], [2.005, 8.911, 1.988], [4.151, 7.504, 1.441], [2.769, 2.974, 9.637], [1.597, 4.311, 7.847], [8.7, 1.158, 9.021], [5.176, 1.794, 8.591], [10.224, 2.173, 4.226], [4.634, 7.127, 7.515], [4.472, 4.576, 8.12], [2.96, 4.578, 5.709], [8.318, 4.813, 7.441], [6.866, 1.167, 1.931], [7.026, 3.281, 9.39], [0.647, 1.107, 9.467], [1.113, 8.586, 10.324], [3.646, 5.324, 3.095], [7.393, 8.032, 8.528], [0.675, 5.67, 0.73], [4.584, 9.926, 6.719], [1.308, 4.858, 3.566], [4.296, 7.378, 4.726], [8.04, 8.425, 3.6], [7.206, 9.54, 1.186], [5.782, 9.505, 3.761], [9.2, 0.163, 2.106], [8.284, 3.734, 4.71], [6.833, 8.666, 5.836], [4.288, 2.852, 3.013], [3.506, 4.703, 0.469], [6.383, 6.446, 2.759], [3.287, 2.064, 6.582], [7.463, 2.432, 6.675], [0.107, 4.555, 5.791], [2.233, 2.624, 4.263], [4.54, 1.816, 0.33], [5.038, 1.129, 4.912], [8.53, 5.266, 0.444], [10.258, 4.006, 9.444], [2.374, 6.414, 9.133]], "Ta": [[8.187, 0.342, 0.256], [6.248, 7.489, 4.296]], "Ti": [[10.346, 0.814, 8.018], [6.984, 1.595, 8.252], [4.203, 2.679, 5.011], [9.847, 5.82, 1.604], [8.612, 3.724, 10.239], [7.331, 10.079, 2.867], [3.095, 5.491, 7.46], [5.761, 7.474, 8.979], [8.772, 1.682, 5.465], [1.756, 9.038, 3.802], [5.527, 2.33, 1.791], [2.907, 0.235, 7.016], [9.959, 4.346, 4.149], [9.768, 7.864, 4.06], [4.737, 0.175, 9.78], [10.094, 4.725, 7.615], [7.159, 4.385, 5.998], [3.676, 8.275, 6.377], [2.564, 5.986, 4.507], [2.525, 3.754, 2.729], [6.066, 10.446, 5.563]]}}, "run_times": ["melt and quench on the learned potential PET-MAD-S 1.6 (with VASP's single points, to correct its pressure), 6 runs (97 to 101 atoms): 7,523 to 15,535 s each on 4 vCPUs (AMD EPYC).", "r²SCAN+rVV10 relaxation in VASP, 6 runs (97 to 101 atoms): 558 to 2,505 s each on 16 vCPUs (AMD EPYC, Intel Xeon).", "r²SCAN response to a field in VASP, 4 runs (97 to 101 atoms): 1,045 to 2,806 s each on 16 vCPUs (AMD EPYC, Intel Xeon).", "r²SCAN+rVV10 force constants in VASP, 4 runs (97 to 101 atoms): 663 to 997 s each on 16 vCPUs (AMD EPYC, Intel Xeon).", "r²SCAN+rVV10 elastic constants in VASP, 5 runs (97 to 101 atoms): 1,102 to 2,395 s each on 16 vCPUs (AMD EPYC, Intel Xeon).", "HSE06 levels in VASP, 4 runs (97 to 101 atoms): 172 to 207 s each on 16 vCPUs (AMD EPYC, Intel Xeon).", "r²SCAN optical spectrum in VASP, 4 runs (97 to 101 atoms): 664 to 835 s each on 16 vCPUs (AMD EPYC).", "r²SCAN+rVV10 elastic constants in VASP, with no result: 1,091 s on 16 vCPUs (Intel Xeon)."]}